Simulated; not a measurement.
{"material": "amorphous Sn₈₀In₁₂W₈ oxide", "nominal_atomic_percent": {"In": 3.97, "O": 66.89, "Sn": 26.49, "W": 2.65}, "how_its_cells_were_made": "The learned potential PET-MAD-S 1.6 cooled 6 melts of about 100 atoms (starting temperature 3300 to 3700 K) at 72 to 82 K/ps, with its pressure corrected to DFT's, to 45% of their starting temperature, and then to 300 K in a few ps. VASP, in r²SCAN+rVV10 without spin, then relaxed each glass's atoms and volume at 0 K. Springs kept the hot anions from pairing. So fast a quench leaves more disorder than a real glass has, and the composition may really crystallise or unmix.", "cells": 6, "density": {"method": "The volume that VASP's r²SCAN+rVV10 gave after the learned potential's quench.", "known_error": "It was 4% from the measured density (root mean square) in 45 oxide glasses and dense films.", "g_per_cm3": 6.67}, "thermal_conductivity": {"method": "Calculated by the harmonic theory of Allen and Feldman, in r²SCAN+rVV10 without spin, by our plane-wave PAW DFT code. That relaxed each cell's atoms again at its volume, to 0.003 eV/Å, and found its force constants by perturbation theory, at 500 eV and Γ. They were interpolated to 4×4×4 wavevectors, with the long-ranged forces of the Born charges. A mode's diffusivity sums its couplings to the others by the heat flux, and we gave that sum's delta function a Gaussian's standard deviation of 1.1 meV, which is four spacings of the lower half of the modes. The modes have Bose–Einstein statistics, and the structure is frozen at every temperature. Anharmonicity, the long free paths of sound waves, any electrons' heat and a film's interfaces are left out.", "known_error": "It usually reads low, and it failed its check on films. For about 55 bulk oxide glasses at room temperature, it gave a median 0.8 of the measured value, and 0.65 to 1.1 for eight in ten. About a quarter of those were measured as diffusivities, which we multiplied by our own heat capacities. For 19 oxide and nitride films the median was 0.8 too, but that range was 0.5 to 1.6, and it predicted the changes between one laboratory's films no better than assuming none. In–Zn and In–Ga–Zn oxides read 0.45 to 0.75, and no oxide of Hf or Zr could be checked. Other temperatures are nearly unchecked, and the cold values can be much lower still, as Si₃N₄'s was at 100 K.", "numerical_tests": "In tests on three to fourteen oxide cells each, other k-points, a higher cutoff or HSE06 moved the value at 300 K by under 2%. Twice the atoms moved Al₂O₃'s by 2%, and SiO₂'s by −1 ± 8%. VASP's force constants, with our own sum, agreed within 3% in two cells.", "at_300_k_w_per_m_k": 0.772, "its_standard_error_over_the_cells": 0.01, "by_cell_at_300_k_w_per_m_k": {"1": 0.76, "2": 0.84, "3": 0.738, "4": 0.778, "5": 0.761, "6": 0.755}, "thermal_diffusivity_at_300_k_mm2_per_s": 0.319, "by_temperature_w_per_m_k": {"100 K": 0.414, "150 K": 0.555, "200 K": 0.653, "250 K": 0.723, "300 K": 0.772, "400 K": 0.833, "500 K": 0.866, "600 K": 0.886}}, "minimum_thermal_conductivity": {"method": "Cahill and Pohl's formula, for comparison, with the speeds of sound from Voigt's averages of VASP's r²SCAN+rVV10 elastic constants. For those a learned potential proposed how the ions follow a strain.", "known_error": "For about 75 oxides and nitrides, the value at 300 K was a median 1.0 times the measured one, and 0.7 to 1.6 for eight in ten. Such cells' Young's moduli average about a fifth under the measured ones, so the speeds are probably a tenth low.", "longitudinal_and_transverse_speeds_km_per_s": [5.04, 2.6], "at_300_k_w_per_m_k": 0.93, "at_high_temperature_w_per_m_k": 1.0}, "thermodynamics": {"method": "Our harmonic sums over the same r²SCAN+rVV10 modes of our DFT code, at constant volume.", "known_error": "They weren't checked against measurements. They leave out anharmonicity, expansion, the glass transition and the configurational entropy.", "heat_capacity_j_per_g_k": {"100 K": 0.153, "150 K": 0.227, "200 K": 0.286, "250 K": 0.33, "300 K": 0.363, "400 K": 0.406, "500 K": 0.43, "600 K": 0.445}, "vibrational_entropy_at_300_k_j_per_k_and_mole_of_atoms": 19.9, "zero_point_energy_mev_per_atom": 69.0}, "vibrations": {"method": "Our sums over the same harmonic r²SCAN+rVV10 modes and Allen–Feldman diffusivities of our DFT code, with the cells pooled. A participation ratio is 1 where all atoms share a mode's energy equally.", "known_error": "They weren't checked against measurements. In four cells of various glasses, VASP's wavenumbers agreed within about 5 cm⁻¹ (root mean square). So small a cell describes the lowest band poorly, and overstates a localised mode's participation ratio.", "columns": ["per cent of the modes", "their mean diffusivity in mm²/s", "per cent of the conductivity at 300 K", "their mean participation ratio at Γ", "per cent of the infrared intensity at Γ, by the Born charges of every cell"], "by_wavenumber_per_cm": {"0 to 100": [9.0, 0.565, 21.1, 0.25, 1.0], "100 to 200": [19.4, 0.404, 31.3, 0.33, 6.0], "200 to 300": [17.2, 0.289, 18.6, 0.39, 14.1], "300 to 400": [12.2, 0.212, 8.6, 0.3, 15.8], "400 to 500": [12.3, 0.239, 8.4, 0.26, 21.7], "500 to 600": [11.3, 0.252, 6.9, 0.25, 18.9], "600 to 700": [9.3, 0.199, 3.7, 0.19, 9.9], "700 to 800": [6.4, 0.117, 1.2, 0.1, 6.6], "800 to 900": [1.9, 0.097, 0.2, 0.05, 4.8], "900 to 1000": [0.8, 0.008, 0.0, 0.03, 1.0], "1000 to 1100": [0.1, 0.006, 0.0, 0.01, 0.2]}}, "dielectric_response": {"method": "Perturbation theory in r²SCAN+rVV10 by our DFT code, on a shifted 2×2×2 mesh, with the ions' part from the harmonic modes at Γ. One soft mode can dominate that part in a cell, so these are medians over every cell.", "known_error": "These weren't themselves checked against measurements. In 356 oxide cells both constants were a median 2% above those of a method in VASP, whose static constant erred by about 25% against measured oxides. That one was 1.6 to 1.8 times too high for five of nine films with much La or Zr, and only 0.4 to 0.6 of the four highest measured constants, those of Nb₂O₅, SrTa₂O₆, LaLuO₃ and a bismuth borate.", "electronic_dielectric_constant": 4.3, "static_dielectric_constant": 15.9, "mean_born_charges_e": {"In": 3.52, "O": -2.08, "Sn": 4.17, "W": 5.7}}, "run_times": ["r²SCAN+rVV10 relaxation, perturbation theory with a field and Allen–Feldman sums in our DFT code, 6 runs (99 to 103 atoms): 436 to 673 s each on 16 vCPUs (AMD EPYC)."]}